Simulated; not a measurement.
{"formula": "ZnGa4As4S", "space_group": "R3m", "property": "point defect", "of": {"defect": "Li on Zn's site"}, "method": {"name": "HSE06 supercell at one k-point, with the atoms held where r²SCAN left them after a search in PBEsol, and corrected for its size", "program": "VASP 6.6.1, with our DFT code for the band gap and the permittivities, and pydefect 0.10.1 for the correction"}, "notes": ["Charges from +1 to −1 were calculated, in a supercell of 70 atoms whose images lie 10.5 Å apart. There, at one mean-value k-point, away from Γ, VASP relaxed eight defect structures with PBEsol, and then, with r²SCAN, the best at each charge that the defect held. A relaxation stops, often at its first step in the second functional, once it is predicted to gain under 4 meV more in the first or 8 meV in the second, and that gain is counted. One that runs out of steps may have up to 50 meV left. The size correction (after Kumagai and Oba) uses a static permittivity of 12.3 to 12.8 by axis.", "Only the nearest neighbours are listed, so longer bonds may be left out.", "A shallow level's depth isn't the hybrid's own, since the model takes its mass and permittivity from the study in r²SCAN."], "caution": "Some of these results are doubtful; see the notes after them.", "structure": {"cell": {"a": 3.977, "c": 48.6}, "sites": [["Zn", "3a", 0, 0, 0], ["Ga", "3a", 0, 0, 0.1994], ["Ga", "3a", 0, 0, 0.3978], ["Ga", "3a", 0, 0, 0.6003], ["Ga", "3a", 0, 0, 0.7985], ["As", "3a", 0, 0, 0.1486], ["As", "3a", 0, 0, 0.5496], ["As", "3a", 0, 0, 0.7477], ["As", "3a", 0, 0, 0.9505], ["S", "3a", 0, 0, 0.3501]], "relaxed_in": "r²SCAN", "starting_structure": "a calculated one, made by putting other elements into a structure from the Materials Project or the Crystallography Open Database and relaxing it with the learned potential PET-OMat"}, "values": {"host_band_gap_eV": 1.42, "stable_charges": [0, -1], "transition_levels": [{"charges": "0/-1", "above_valence_band_eV": 0.04, "below_conduction_band_eV": 1.39, "kind": "shallow acceptor"}]}, "ground_state": {"method": "r²SCAN", "program": "our DFT code", "energy_above_hull_meV_per_atom": 22, "magnetic_order": "none"}, "notes_on_the_results": {"notes": ["VASP then ran HSE06 on two of the defect's structures and on the perfect cell, with the atoms held. Those are the states that were stable in r²SCAN or might become so, and the hybrid hasn't tested any other charge. The valence-band top is the perfect cell's highest level, moved by r²SCAN's step from its k-point to the true top, and the gap of 1.4 eV is HSE06's by our DFT code.", "As the Fermi level rises through the gap, the defect's charge goes from 0 to −1. (0/−1) is shallow: no deeper state of its hole was found, and a hydrogen-like model with a calculated band mass of 0.43 free-electron masses binds it by roughly 0.037 eV. No positive state was found to be stable in the gap.", "Counting from the valence-band top, the study from r²SCAN's energies, in the same gap, has (0/−1) shallow, about 0.037 eV from the valence-band top by a hydrogen-like model.", "At a charge of −1, it has 3 S at 2.47 Å and 1 As at 2.51 Å, where Zn had 1 As at 2.41 Å and 3 S at 2.44 Å.", "In HSE06 some of the charge is in a band at a charge of 0, so that state is left out.", "These further numbers aren't settled. A state at a charge of 0 isn't counted, since some of the charge is in a band. If it is counted, then by HSE06's own states, at 0 and −1, (0/−1) lies 0.07 eV above the valence-band top. The energy of so spread a hole depends on the cell. At its one k-point, the perfect crystal's highest filled level lies 0.22 eV below the valence-band top, and the hole gains up to 0.08 eV by exchange with itself.", "The remaining notes are on the crystal's structure and ground state.", "At its size, the gap in r²SCAN is typically 20 to 40% too narrow, by our tests, and can be under half the real one."], "on_the_method": {"known_error": "Only two deep acceptors' levels were checked, which were 0.06 and 0.13 eV deeper than measured."}}, "run_times": {"this_property": ["Our DFT code, r²SCAN single point (10 atoms, 49 k-points): 7 s on 4 vCPUs (Intel Xeon 6975P-C).", "Our DFT code, HSE06 single point with band energies (10 atoms, 100 k-points, bands at 2 k-points): 1.9 min on 16 vCPUs (AMD EPYC).", "Our DFT code, r²SCAN single point with band energies (10 atoms, 100 k-points, bands at 4 k-points): 11 s on 4 vCPUs (AMD EPYC).", "Our DFT code, r²SCAN DFPT Γ-point phonons, permittivity and Born charges with their ground state (10 atoms, 121 k-points, 484-point k-mesh for the density and further k-points of its own for the field's response): 3.0 min on 16 vCPUs (AMD EPYC).", "pydefect, finite-size charge corrections, 9 runs: 2 to 3 s each on 4 vCPUs, summing to 19 s.", "Its runs, timed or not, include those on the perfect crystal, and the semilocal search for the defect's structures."]}}